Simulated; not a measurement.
{"formula": "Cs3Bi(AsO4)2", "space_group": "P-3m1", "property": "electric field gradients and quadrupole couplings", "method": {"name": "r²SCAN", "program": "dft", "known_error": "In our tests on 74 crystals, 83 quadrupole couplings of various elements lay typically 10% from the measured ones, and within 25% four times in five, though small ones can be far off."}, "notes": ["The gradients are for atoms at rest. Vzz is the tensor's principal value of largest size. A coupling is the size of eQVzz/h, for the isotope's tabulated quadrupole moment Q (Stone, IAEA, INDC(NDS)-0833, 2021, and for Bi arXiv:2503.19488). A site's number counts its element's sites in the structure's order. The gradients are calculated with harder PAW data than usual, which can change the gradients at elements other than Bi by about a tenth.", "Spin–orbit coupling is left out, which can move the gradients at and beside Bi. In our tests it moved some heavy elements' by next to nothing, and Bi's in Bi₂Se₃ by over half.", "The remaining notes are on the crystal's structure and ground state.", "With spin–orbit coupling a gap in r²SCAN is usually too narrow, so it needn't be nearer the real one than the gap without."], "structure": {"cell": {"a": 6.071, "c": 8.631}, "sites": [["Cs", "1a", 0, 0, 0], ["Cs", "2d", "1/3", "2/3", 0.249], ["Bi", "1b", 0, 0, 0.5], ["As", "2d", "1/3", "2/3", 0.7238], ["O", "2d", "1/3", "2/3", 0.9165], ["O", "6i", 0.1801, 0.8199, 0.6586]], "relaxed_in": "r²SCAN", "starting_structure": "a calculated one from the Alexandria database"}, "values": {"sites": {"Cs1": {"Vzz_1e21_V_per_m2": -0.71, "asymmetry": 0.0, "isotope": "133Cs", "quadrupole_coupling_size_MHz": 0.059, "highest_NQR_line_MHz": 0.013}, "Cs2": {"Vzz_1e21_V_per_m2": 1.13, "asymmetry": 0.0, "isotope": "133Cs", "quadrupole_coupling_size_MHz": 0.093, "highest_NQR_line_MHz": 0.02}, "Bi": {"Vzz_1e21_V_per_m2": 12.9, "asymmetry": 0.0, "Vzz_axis": "along c", "isotope": "209Bi", "quadrupole_coupling_size_MHz": 132, "highest_NQR_line_MHz": 22.0}, "As": {"Vzz_1e21_V_per_m2": -6.1, "asymmetry": 0.0, "isotope": "75As", "quadrupole_coupling_size_MHz": 45.9, "highest_NQR_line_MHz": 23.0}, "O1": {"Vzz_1e21_V_per_m2": 12.7, "asymmetry": 0.0, "isotope": "17O", "quadrupole_coupling_size_MHz": 7.86, "highest_NQR_line_MHz": 2.36}, "O2": {"Vzz_1e21_V_per_m2": 13.8, "asymmetry": 0.04, "isotope": "17O", "quadrupole_coupling_size_MHz": 8.54, "highest_NQR_line_MHz": 2.56}}}, "ground_state": {"method": "r²SCAN", "program": "dft", "energy_above_hull_meV_per_atom": 0, "magnetic_order": "none"}, "notes_on_the_results": {"notes": ["By Löwdin's projections, Bi's p orbital along the axis of Vzz holds 0.43 electrons, and the two across it 0.47 each on average. These counts move charge from anions to cations, so they compare only between sites with like neighbours, and to about 0.03 electron. In our tests an imbalance of under 0.2 electron followed the gradient poorly.", "The remaining notes are on the crystal's structure and ground state.", "Without spin–orbit coupling, a wide gap in r²SCAN of an oxide of Bi is typically within about 10% of the measured edge of absorption."]}, "run_times": {"this_property": ["r²SCAN single point with electric field gradients (14 atoms, 144 k-points, 800 eV cutoff): 77 s on 4 vCPUs (Intel Xeon).", "r²SCAN single point (14 atoms, 144 k-points): 31 s on 4 vCPUs (Intel Xeon).", "Together these used 7.2 vCPU-minutes."]}}